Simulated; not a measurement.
{"formula": "ScSeS", "space_group": "P2_1", "property": "plasma frequency and Fermi velocity", "method": {"name": "r²SCAN", "program": "The DFT code and BoltzTraP2 26.3.1", "known_error": "In our tests on 28 metals, its plasma frequencies missed the measured ones by 13% in the median and were mostly too high, most of all in the magnets Fe and FeSn, at 1.7 and 2.6 times the measured."}, "caution": "Some of these results are doubtful; see the notes after them.", "structure": {"cell": {"a": 3.865, "b": 5.033, "c": 6.613, "beta": 103.1}, "sites": [["Sc", "2a", 0.2044, 0, 0.3141], ["Se", "2a", 0.423, 0.2972, 0.9784], ["S", "2a", 0.2063, 0.4998, 0.4304]], "relaxed_in": "r²SCAN", "starting_structure": "a calculated one from the Alexandria database"}, "values": {"plasma_frequency_eV": null, "rms_fermi_velocity_1e5_m_per_s": null, "resistivity_times_mean_free_path_1e-16_ohm_m2": null}, "ground_state": {"method": "r²SCAN", "program": "dft", "energy_above_hull_meV_per_atom": 119, "magnetic_order": "none"}, "notes_on_the_results": {"notes": ["The sums over the Fermi surface are at 300 K, without spin–orbit coupling. The plasma frequency is Drude's, unscreened. All electrons are taken to have one mean free path λ, which isn't calculated. Correlations that make electrons heavier are left out. The figures below failed a check, so they are only a guide, and aren't given as values.", "The plasma frequency is 5.57 eV along b, 0.35 at 3° from the normal to the ab plane and 0.29 at 3° from a, with a root mean square of 3.22. The root-mean-square velocity is 9.60 × 10⁵ m/s. On their own k-mesh, these sums have 0.090 states per eV and atom at the Fermi level.", "The resistivity times λ is 17.6 × 10⁻¹⁶ Ω m² along b, 2100 at 2° from the normal to the ab plane and 3200 at 2° from a, with a harmonic mean of 52.0. A product of over 999 isn't given as a value, since it is only rough, and the k-mesh's noise can make it far too low.", "These figures aren't settled: between the two densest k-meshes that were used, the lowest, the middle and the highest plasma frequency differ by 0.41, 0.48 and 1.39 eV, and their root mean square by 23%.", "These figures fail our check of the slopes at some points, where the interpolated ones are about 30% too shallow.", "The remaining notes are on the crystal's structure and ground state.", "The ground state's bands, in r²SCAN, touch or overlap only slightly, and that functional can close a real gap."]}, "run_times": {"this_property": ["r²SCAN single point with band energies (6 atoms, 360 k-points, bands at 176 k-points): 34 s on 4 vCPUs (AMD EPYC).", "r²SCAN single point with band energies, 12 runs (6 atoms, 360 k-points): from 8 s (bands at 320 k-points) to 49 s (bands at 2,300 k-points) on 16 vCPUs (AMD EPYC), summing to 5.1 min.", "BoltzTraP2, band interpolation and Boltzmann transport, 3 runs (6 atoms, 2 bands): from 3 s (176 irreducible k-points) to 6 s (1,239 irreducible k-points) on 4 vCPUs (AMD EPYC), summing to 13 s.", "BoltzTraP2, band interpolation and Boltzmann transport, 2 runs (6 atoms, 2 bands): 34 s (3,310 irreducible k-points) and 5.8 min (9,200 irreducible k-points) on 32 vCPUs (AMD EPYC).", "Together these used 4.8 vCPU-hours."]}}